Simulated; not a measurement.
{"property": "binding energies and charge levels of a defect pair", "host": "wurtzite ZnO", "formula": "ZnO", "space_group": "P6_3mc", "defect": "F on a site of O next to In on a site of Zn", "symbol": "F_O–In_Zn", "method": "The defects' values and the gaps are calculated by DFT, and not measured. The main ones are the hybrid HSE06's, with PBE0's and r²SCAN's beside them where those were obtained. The program is the DFT code, a plane-wave PAW code, at 420 eV, with one mean-value k-point in each supercell. In every functional the cell is held at r²SCAN's lattice, and the host's sites and the distances between them are r²SCAN's. At each charge r²SCAN relaxed many starts in the small cell (sites, bonds made or broken, spins and random moves), and the best of those in the main cell. HSE06 then relaxed the best few at the charges that might be stable, with further starts where a carrier might settle on one atom. PBE0, whose gap is wider, relaxed HSE06's lowest states again. Charged cells have Kumagai and Oba's correction (Phys. Rev. B 89, 195205), by our own code, with the static permittivity. Band edges are the perfect crystal's in the same functional, a hybrid's from a coarse mesh plus r²SCAN's change to a fine one, and they aren't shifted to the measured gap. As a check of the size, r²SCAN's lowest structures were relaxed again in the large cell. There is no spin–orbit coupling, dispersion term or vibrational energy. Each run's spin is collinear and fixed. Open shells with no net spin were tried only on dangling bonds in a covalent crystal, or where some moments had turned over by themselves. Holes on separate anions were mostly tried only with parallel spins, so their net spin is undecided.", "known_error": "Against 60 measured levels of pairs, most of them in Si and none a deep one in an oxide, this method's HSE06 missed by 0.09 eV on average and by at most 0.42, so close levels or spins may be in the wrong order, and 14 of the 60 came out metastable or at or beyond a band's edge. Against 18 measured binding energies HSE06 missed by 0.21 eV on average and by at most 0.74, nearly always binding too strongly. Other functionals' values weren't checked against measurements. Levels in wide-gap oxides and nitrides are probably less sure, since they move with the share of exact exchange. The large cell moved about 95% of r²SCAN's levels and bindings by 0.09 eV or less, though it tends to move a layered host's further. Searching 61 defects again, with three times the random moves, found a lower state in HSE06 for 5 of them, by 0.2 to 0.5 eV, and at 7 of 183 stable charges.", "definitions": "The two parts are nearest neighbours of their kinds of site, and an interstitial lies beside its partner or on an atom beside it. A binding energy is the separate parts' energy less the pair's, so it's positive where they attract. At a fixed charge the parts share it in the cheapest way that their counted states allow, which may leave a hole (h⁺) or an electron (e⁻) to the crystal. At a given Fermi level each has its own stable charge, and electrons come and go at that level. A neutral defect is the lowest of its neutral state and its charged ones with their carriers given to the crystal, at the band's edge or self-trapped. Each charge has the lowest sites, shape and spin that were found for it, so a level may join states on unlike sites. Levels are thermodynamic. Stable charges, structures and unlabelled values are HSE06's. A level at or just beyond an edge is of a localised state, and may lie inside the real gap, above all where HSE06's is too narrow. Another functional's values are for the same charges, from its own valence band, and may lie outside its own gap. They're left out where no such state was obtained in it, or its lowest isn't counted. A state isn't counted if a carrier has over 30% of its weight spread on the far half of the atoms, so shallow, hydrogen-like levels are missing, and such a donor or acceptor shows as charged across the gap. Nor is one in which the host breaks down at an extreme charge, by joining its anions with more holes than the parts bring or by further atoms leaving their sites, though most that have a milder charge's shape do count, as do most pairs with v_O at +2. Such states weren't searched in full. A state's energy is its cell's less the perfect cell's, with its electrons exchanged at the valence band's top and no reservoir for its atoms. Its nearest atoms are in Å from its middle. An atom's moment is the spin in its share of the cell, which can be a neighbour's dangling bond's. A small v is a vacancy.", "notes_with_values_in_HSE06_unless_they_name_another_method": [], "band_gap_eV": {"HSE06": 2.53, "PBE0": 3.21, "r2SCAN": 1.24}, "binding_energies": {"at_fixed_charge": [{"reaction": "F_O(+1) + In_Zn(+1) → F_O–In_Zn(+2)", "binding_eV": {"HSE06": -0.77, "PBE0": -0.77, "r2SCAN": -0.71, "r2SCAN_in_the_large_cell": -0.72}}, {"reaction": "F_O(+1) + In_Zn(+1) + 2 e⁻ → F_O–In_Zn(0)", "binding_eV": {"HSE06": -0.56}}], "by_fermi_level_in_HSE06": [{"fermi_level": "the valence band's top", "reaction": "F_O(+1) + In_Zn(+1) → F_O–In_Zn(+2)", "binding_eV": {"HSE06": -0.77}}, {"fermi_level": "mid-gap", "reaction": "F_O(+1) + In_Zn(+1) → F_O–In_Zn(+2)", "binding_eV": {"HSE06": -0.77}}, {"fermi_level": "the conduction band's bottom", "reaction": "F_O(+1) + In_Zn(+1) + 2 e⁻ → F_O–In_Zn(0)", "binding_eV": {"HSE06": -0.56}}], "between_neutral_defects_in_HSE06": {"binding_eV": {"HSE06": -0.56}, "with_their_carriers_in_the_crystal": ["F_O(+1)", "In_Zn(+1)"]}, "further_apart_in_r2SCAN": {"charge": 2, "about": "Some pairings beyond nearest neighbours, on the nearest pair's kinds of site, each relaxed once at its spin, with no search. A negative energy means that it's bound more strongly.", "pairings": [{"sites_apart_Å": 3.23, "energy_above_the_nearest_pair_eV": {"r2SCAN": -0.28}}, {"sites_apart_Å": 3.79, "energy_above_the_nearest_pair_eV": {"r2SCAN": -0.35}}, {"sites_apart_Å": 4.57, "energy_above_the_nearest_pair_eV": {"r2SCAN": -0.39}}, {"sites_apart_Å": 4.57, "energy_above_the_nearest_pair_eV": {"r2SCAN": -0.38}}, {"sites_apart_Å": 4.57, "energy_above_the_nearest_pair_eV": {"r2SCAN": -0.37}}]}}, "stable_charges_in_HSE06": [2, 0], "charge_transition_levels": [{"transition": "(+2/0)", "above_valence_band_eV": {"HSE06": 2.43, "PBE0": 2.8, "r2SCAN": 1.45, "r2SCAN_in_the_large_cell": 1.42}, "below_conduction_band_in_HSE06_eV": 0.1}], "levels_of_metastable_charges_between": [{"transition": "(+2/+1)", "above_valence_band_eV": {"HSE06": 2.52}, "below_conduction_band_in_HSE06_eV": 0.01}, {"transition": "(+1/0)", "above_valence_band_eV": {"HSE06": 2.34}, "below_conduction_band_in_HSE06_eV": 0.19}], "parts_alone": {"F_O": {"stable_charges_in_HSE06": [1], "charge_transition_levels": []}, "In_Zn": {"stable_charges_in_HSE06": [1], "charge_transition_levels": []}}, "states": [{"method": "HSE06", "charge": 2, "stable_for_fermi_levels_eV": [0.0, 2.43], "net_spin_μB": 0, "structure": "One F lies on a 4-fold site of O, with 1 In at 2.19 Å and 3 Zn at 2.25 Å. One In lies 0.30 Å from a 4-fold site of Zn, with 3 O at 2.01 Å and 1 F at 2.19 Å. Those two atoms are 2.19 Å apart.", "energy_eV": {"HSE06": -2526.922}, "of_which_Kumagai_Oba_correction_eV": 0.878, "nearest_atoms": ["F 0.00 0.00 1.10", "In 0.00 0.00 -1.10", "O 0.00 -1.98 -1.44", "O 1.72 1.00 -1.44", "O -1.72 0.99 -1.44", "Zn 0.00 -2.10 1.89", "Zn 1.82 1.06 1.90", "Zn -1.82 1.06 1.90", "O 0.00 0.00 -3.84"], "next_state_found": {"method": "HSE06", "higher_by_eV": {"HSE06": 0.05}, "net_spin_μB": 0, "structure": "One F lies on a 4-fold site of O, with 1 In at 2.12 Å and 3 Zn at 2.24 to 2.31 Å. One In lies on a 4-fold site of Zn, with 3 O at 2.01 to 2.03 Å and 1 F at 2.12 Å. Those two atoms are 2.12 Å apart."}}, {"method": "HSE06", "charge": 1, "stable_for_fermi_levels_eV": null, "net_spin_μB": 1, "structure": "One F lies on a 4-fold site of O, with 1 In at 2.19 Å and 3 Zn at 2.19 to 2.23 Å. One In lies on a 4-fold site of Zn, with 3 O at 2.04 to 2.06 Å and 1 F at 2.19 Å. Those two atoms are 2.19 Å apart. Its largest moments, in μB, are 0.12 on In.", "energy_eV": {"HSE06": -2524.404}, "of_which_Kumagai_Oba_correction_eV": 0.298}, {"method": "HSE06", "charge": 0, "stable_for_fermi_levels_eV": [2.43, 2.53], "net_spin_μB": 0, "structure": "One F lies between the sites, with 3 Zn at 2.02 to 2.06 Å and 2 O at 2.58 to 2.59 Å. One In lies on a 4-fold site of Zn, with 3 O at 2.17 to 2.18 Å. A 4-fold site of O is empty, 1.12 Å from the F and 1.70 Å from the In. Those two atoms are 2.81 Å apart.", "energy_eV": {"HSE06": -2522.067}, "of_which_Kumagai_Oba_correction_eV": 0, "nearest_atoms": ["F -0.01 1.20 -0.52", "In 0.00 -1.40 0.55", "Zn 0.00 0.22 -2.28", "Zn -1.71 1.23 0.63", "Zn 1.71 1.22 0.63", "O -1.65 -2.67 -0.04", "O 1.65 -2.67 -0.04", "O 0.00 -1.73 2.70", "O -1.69 3.09 0.00", "O 1.69 3.09 0.00", "O -1.66 1.15 -2.72", "O 1.66 1.15 -2.71"], "next_state_found": {"method": "HSE06", "higher_by_eV": {"HSE06": 0.15}, "net_spin_μB": 0, "structure": "One In lies on a 4-fold site of Zn, with 3 O at 2.16 to 2.17 Å and 1 F at 2.66 Å. One F lies 0.87 Å from a 4-fold site of O, with 4 Zn at 2.06 to 2.33 Å, 1 In at 2.66 Å and 3 O at 2.66 Å. Those two atoms are 2.66 Å apart."}}], "search": {"charges_tried": [-2, -1, 0, 1, 2], "r2SCAN_relaxations_in_the_small_cell": 206, "r2SCAN_relaxations_in_the_main_cell": 12, "HSE06_relaxations": 6}, "host_crystal": {"lattice": "relaxed in r²SCAN", "primitive_cell_Å": ["3.2351 0.0000 0.0000", "-1.6176 2.8017 0.0000", "0.0000 0.0000 5.2112"], "atoms_Å": ["Zn 0.0000 1.8678 5.2096", "Zn 1.6176 0.9339 2.6040", "O 0.0000 1.8678 1.9767", "O 1.6176 0.9339 4.5823"], "static_permittivity_in_r2SCAN_xx_yy_zz": [8.8, 8.8, 9.7], "supercells": {"small": {"atoms": 72, "nearest_image_Å": 10}, "main": {"atoms": 140, "nearest_image_Å": 12.4, "matrix": [[2, 4, -1], [1, -3, -1], [-4, -3, -1]], "k_point": [0.23, -0.23, 0.25]}, "large": {"atoms": 280, "nearest_image_Å": 16}}}, "run_times": ["search of many r²SCAN relaxations, four at a time, in the small cell, 9 runs (72 atoms): 336 to 1,077 s each on 16 vCPUs (AMD EPYC).", "r²SCAN relaxation, in the main cell, 20 runs: 40 to 159 s each on 8 vCPUs (AMD EPYC, Intel Xeon).", "HSE06 band edges, in the primitive cell (4 atoms): 8 s on 32 vCPUs (AMD EPYC).", "r²SCAN band edges, in the primitive cell, 2 runs (4 atoms): 5 to 10 s each on 32 vCPUs (AMD EPYC).", "HSE06 relaxation, in the main cell, 7 runs: 5 to 17 s each on one H100.", "r²SCAN relaxation, in the large cell: 57 s on 32 vCPUs (AMD EPYC).", "r²SCAN relaxation, in the large cell, 2 runs: 6 s each on one H100.", "PBE0 relaxation, in the main cell, 3 runs: 5 to 6 s each on one H100.", "PBE0 band edges, in the primitive cell (4 atoms): 7 s on 32 vCPUs (AMD EPYC)."]}